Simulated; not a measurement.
{"formula": "Rb2Te2", "space_group": "P-62m", "property": "lattice thermal conductivity", "of": {"temperature_K": 300}, "method": {"name": "the phonons' Boltzmann equation with three-phonon, four-phonon and isotope scattering, and wave-like tunnelling between branches, on forces from r²SCAN+rVV10", "program": "The DFT code, phono3py 4.13 and FourPhonon 1.3, with our own scripts for the force constants", "known_error": "In our tests near 300 K, some in PBEsol, crystals that were too anharmonic for this method or had imaginary modes came out at 0.3 to 4 times the measured value."}, "notes": ["An element's sites are numbered in the order in which the structure lists them.", "Wavevectors q are in the reciprocal axes of the conventional cell.", "The values leave out spin–orbit coupling.", "The remaining notes are on the crystal's structure and ground state.", "A real form can lie above another if it is made at high pressure or temperature. DFT can also misrank two forms, as r²SCAN puts rutile above anatase, and hcp Co above bcc.", "Without spin–orbit coupling, a narrow gap in r²SCAN+rVV10 of a compound of Sb, Te, Hg or Tl can be too wide as well as too narrow.", "With spin–orbit coupling a gap in r²SCAN+rVV10 is usually too narrow, so it needn't be nearer the real one than the gap without."], "caution": "Some of these results are doubtful; see the notes after them.", "structure": {"cell": {"a": 9.911, "c": 6.579}, "sites": [["Rb", "3f", 0.3192, 0, 0], ["Rb", "3g", 0.6531, 0, 0.5], ["Te", "2e", 0, 0, 0.2876], ["Te", "4h", "1/3", "2/3", 0.2135]], "relaxed_in": "r²SCAN+rVV10", "starting_structure": "a calculated one from the Materials Project"}, "values": {"conductivity_W_per_m_K": null}, "ground_state": {"method": "r²SCAN+rVV10", "program": "dft", "energy_above_hull_meV_per_atom": 31, "magnetic_order": "none"}, "notes_on_the_results": {"notes": ["The conductivity isn't settled, since in displacements as large as thermal motion's at 300 K the cubic forces are 35.0% of the harmonic ones, and we trust force constants of the lattice at rest only up to 30%. The fitted force constants give no imaginary phonon.", "Its phonons' widths are on average 10.2% of their frequencies, where we trust this perturbation theory only up to 8%. The solution itself came to 0.40 W/(m K), as a mean over directions. That and the figures below may be far off, and count as no values. In our tests, crystals that were too anharmonic mostly came out at 0.4 to 0.9 times their measured conductivities, but CuI at 4 times. The force constants were fitted to the forces in 90 randomly displaced supercells, with Born charges found by perturbation theory with r²SCAN.", "By direction, the solution came to 0.42 W/(m K) in the plane of a and b, and 0.36 along c.", "The heat capacity is 0.88 MJ/(m³ K). In displacements as large as classical thermal motion's, the cubic forces are 35% of the harmonic ones. The strongest bonds set that figure, which says little of a loosely held atom. Over all the modes, most of which carry little heat, the phonons' widths are on average 10.2% of their frequencies. Four-phonon collisions make 24% of the scattering of those that carry the heat.", "Half of the heat is carried by phonons below 20 cm⁻¹, and nine tenths below 56, in a spectrum that reaches 183 and whose widest gap runs from 112 to 163. Half is carried by free paths of over 12 nm, in modes that hold 0.93% of the heat capacity. Half is carried by phonons that are faster than 1.2 km/s, and half by those that live longer than 7.9 ps. These medians follow whichever modes still carry the heat, so more scattering can raise them.", "By frequency, in steps of 10 cm⁻¹ from zero, the shares of the heat are 20, 31, 20, 11, 6, 4, 2 and 2%, with 5% above 80. By branch, counted from the lowest at each wavevector, the first 6 carry 28, 14, 22, 2, 6 and 4%, and the other 30 together 24%.", "These are the 8 modes with the largest shares of the heat on this mesh of 637 wavevectors, each with its number of equivalent wavevectors, its frequency, speed and lifetime, and their joint share: branch 3 at q = (1/7, 0, 0), ×6, 14 cm⁻¹, 2.4 km/s, 36 ps, 10.0%; branch 1 at q = (1/7, 0, 0), ×6, 6 cm⁻¹, 1.2 km/s, 120 ps, 8.1%; branch 3 at q = (1/7, 0, 1/13), ×12, 17 cm⁻¹, 2.4 km/s, 8.9 ps, 3.9%; branch 1 at q = (1/7, 0, 1/13), ×12, 8 cm⁻¹, 1.3 km/s, 30 ps, 3.7%; branch 2 at q = (1/7, 0, 0), ×6, 8 cm⁻¹, 1.4 km/s, 25 ps, 2.4%; branch 2 at q = (1/7, 0, 1/13), ×12, 9 cm⁻¹, 1.4 km/s, 17 ps, 2.3%; branch 8 at q = (2/7, 1/7, 0), ×12, 36 cm⁻¹, 2.2 km/s, 6.8 ps, 1.8%; branch 3 at q = (1/7, 1/7, 0), ×6, 24 cm⁻¹, 2.4 km/s, 9.4 ps, 1.8%. The modes nearest Γ also stand for the longer waves that the mesh misses, so their shares, and those of the lowest frequencies, depend on the mesh. The four-phonon rates are sampled at random, so the lifetime and share of a mode that is scattered mostly that way can be far off.", "It would be 31% higher without four-phonon scattering, the same with one isotope of each element, and 1% lower by relaxation times, which treat every collision as resisting the flow. Tunnelling between modes gives 26% of it, or 0.10 W/(m K), which is left out of the shares of the heat above. Our own correction for the longest sound waves, which phono3py's mesh samples poorly, gives 11% of the conductivity. In grains of 100 nm, whose walls scatter every phonon, it is 0.34 W/(m K), or 85% as much. That includes 0.10 W/(m K) of tunnelling, which was calculated again with the walls' scattering added to the modes' widths. Of the heat in those grains, tunnelling aside, half is carried below 24 cm⁻¹ and nine tenths below 63, and the lowest three branches carry 56%. Tunnelling isn't calculated again for the mean values without four-phonon scattering and with one isotope of each element, but is held at 0.10 W/(m K).", "By the fitted force constants, the lowest optical mode at Γ is 26 cm⁻¹, with 69% of its kinetic energy on Te (36% on Te1 and 33% on Te2) and 31% on Rb (30% on Rb1); and the lowest mode of the waves that double the cell, at M, is 19 cm⁻¹, with 68% of its kinetic energy on Te (40% on Te2 and 28% on Te1) and 32% on Rb (20% on Rb1 and 12% on Rb2). Under 40 cm⁻¹ the fit can be off by tens of cm⁻¹, and can hide a weak instability. A mode can be low because its atoms are heavy, so these shares needn't show which atom is held most loosely.", "At 300 K its phonons are strongly damped. Heat then also shifts their frequencies, which is left out, and can change the value by a third or more.", "A separate calculation of its harmonic spectrum, by frozen waves, found no imaginary mode at its own wavevectors.", "The remaining notes are on the crystal's structure and ground state.", "The crystal lies 31 meV per atom above another structure of this formula, one from the Materials Project in space group Pbam."]}, "run_times": {"this_property": ["Drawing of randomly displaced supercells: 2 s on 4 vCPUs (Intel Xeon).", "r²SCAN+rVV10 single point, 87 runs: from 12 s (36 atoms, 3 k-points) to 3.3 min (60 atoms, 2 k-points) on 4 vCPUs, summing to 78 min.", "r²SCAN+rVV10 single point, 4 runs: from 9 s (36 atoms, 3 k-points) to 17 s (60 atoms, 4 k-points) on 16 vCPUs, summing to 54 s.", "r²SCAN+rVV10 single point, 3 runs (60 atoms, 4 k-points): 3 s each on one H100 GPU, summing to 9 s.", "r²SCAN DFPT permittivity and Born charges with their ground state (12 atoms, 80 k-points, 175-point k-mesh for the density and further k-points of its own for the field's response): 5.7 min on 4 vCPUs (Intel Xeon 6975P-C).", "phono3py and FourPhonon, phonon Boltzmann transport with three-phonon scattering and randomly sampled four-phonon processes, after a fit of force constants to given forces (12 atoms, 637 three-phonon q-points): 1.8 min on 16 vCPUs (AMD EPYC).", "Together these used 6.3 vCPU-hours and 9 s of an H100."]}}